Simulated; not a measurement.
{"formula": "In4B6O15", "space_group": "R3", "property": "spin–orbit splittings at the band edges", "method": {"name": "r²SCAN with spin–orbit coupling", "program": "dft", "known_error": "In our tests on 11 semiconductors with no atom heavier than tellurium, r²SCAN's split-off energies were typically 5% under the measured ones (in Carrier and Wei, arXiv:cond-mat/0403409), while its gaps are usually too narrow, and its spin splittings have had only one test against measurement (Sakano et al., arXiv:1205.3005)."}, "notes": ["The bands, and so the gap, were made self-consistent with spin–orbit coupling, with no atom moved.", "Coordinates of k are in the reciprocal axes of the conventional cell.", "The remaining notes are on the crystal's structure and ground state.", "The gap in r²SCAN is typically 20 to 30% too narrow, by our tests."], "values": {"r²SCAN_gap_without_the_coupling_eV": 4.05, "r²SCAN_gap_with_the_coupling_eV": 4.05, "valence_top_at": "near zone-boundary point k = (1, 0, 0)", "conduction_bottom_at": "Γ", "valence_spin_splitting_meV": 3, "conduction_spin_splitting_meV": 0, "conduction_spin_splitting_coefficient_α_eV_Å": "under 0.05"}, "structure": {"cell": {"a": 13.006, "c": 6.748}, "sites": [["In", "3a", 0, 0, 0], ["In", "9b", 0.0396, 0.7803, 0.0624], ["B", "9b", 0.1783, 0.051, 0.3234], ["B", "9b", 0.1884, 0.7168, 0.3219], ["O", "9b", 0.0447, 0.1476, 0.2064], ["O", "9b", 0.0753, 0.6871, 0.276], ["O", "9b", 0.1483, 0.1262, 0.8433], ["O", "9b", 0.1599, 0.0493, 0.5267], ["O", "9b", 0.1837, 0.7878, 0.9009]], "relaxed_in": "r²SCAN", "starting_structure": "a guess, made by putting other elements into another crystal's structure, and relaxing or resizing it with learned potentials"}, "ground_state": {"method": "r²SCAN", "program": "dft", "energy_above_hull_meV_per_atom": 100, "magnetic_order": "none"}, "notes_on_the_results": {"notes": ["Without the coupling, neither edge is a threefold level that lies clear of the other bands, so no split-off energy is given.", "Spins at the valence edge: the band's two branches lie 3.1 meV apart. The edge is a valley away from the k-points at which time reversal makes them meet, so it has no linear coefficient.", "Spins at the conduction edge: the band's two branches lie within 1 meV of each other. Near Γ they have no splitting that is linear in k, or one with a coefficient under 0.05 eV Å."]}, "run_times": {"this_property": ["r²SCAN+SOC single point with band energies (25 atoms, 32 k-points, with a search for the band edges over many further k-points): 51 s on 16 vCPUs (AMD EPYC)."]}}